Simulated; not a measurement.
{"formula": "Ti2Ni2GaSb", "space_group": "I-42d", "property": "point defect", "of": {"defect": "N on Sb's site"}, "method": {"name": "HSE06 supercell at one k-point, with the atoms held where r²SCAN left them after a search in PBEsol, and corrected for its size", "program": "VASP 6.6.1, with our DFT code for the band gap and the permittivities, our DFT code for the step to the valence-band top, and pydefect 0.10.1 for the correction", "known_error": "This sort of defect wasn't checked systematically, but donors' levels deeper than 0.1 eV were 0.3 eV from measured ones on average, and anion vacancies' 0.5 eV. Any check of this hybrid's levels against measurement, here or in the notes, used r²SCAN's step from the supercell's highest filled level to the valence-band top. None was repeated with the hybrid's own step, which is used here. That step is calculated in our DFT code, and is taken to be the same in VASP."}, "notes": ["Charges from +2 to −4 were calculated, in a supercell of 60 atoms whose images lie 10.8 Å apart. There, at one mean-value k-point, away from Γ, VASP relaxed 30 defect structures with PBEsol, and then, with r²SCAN, the best at each charge that the defect held. A relaxation stops, often at its first step in the second functional, once it is predicted to gain under 4 meV more in the first or 8 meV in the second, and that gain is counted. One that runs out of steps may have up to 50 meV left. The size correction (after Kumagai and Oba) uses a static permittivity of 28 to 29 by axis.", "An electron that might trap itself beside it wasn't sought. Only the nearest neighbours are listed, so longer bonds may be left out.", "The remaining notes are on the crystal's structure and ground state.", "In an intermetallic compound, boride, carbide or silicide of a transition metal, the gap in r²SCAN can be too wide as well as too narrow."], "caution": "Some of these results are doubtful; see the notes after them.", "values": {"host_band_gap_eV": 0.71, "stable_charges": [0, -1], "transition_levels": [{"charges": "0/-1", "above_valence_band_eV": 0.3, "below_conduction_band_eV": 0.41}]}, "structure": {"cell": {"a": 5.783, "c": 11.537}, "sites": [["Ti", "8c", 0, 0, 0.2422], ["Ni", "8d", 0.2453, 0.25, 0.125], ["Ga", "4a", 0, 0, 0], ["Sb", "4b", 0, 0, 0.5]], "relaxed_in": "r²SCAN", "starting_structure": "a calculated one from the Open Quantum Materials Database"}, "ground_state": {"method": "r²SCAN", "program": "our DFT code", "energy_above_hull_meV_per_atom": 0, "magnetic_order": "none"}, "notes_on_the_results": {"notes": ["VASP then ran HSE06 on five of the defect's structures and on the perfect cell, with the atoms held. Those are the states that were stable in r²SCAN or might become so, and the hybrid hasn't tested any other charge. The valence-band top is the perfect cell's highest level, moved by HSE06's own step from its k-point to the true top, and the gap of 0.7 eV is HSE06's by our DFT code. These values leave out spin–orbit coupling, which hardly changes the ground state's gap. The step from the perfect cell's highest filled level to the valence-band top is 0.20 eV, by two HSE06 runs in our DFT code on r²SCAN's structures: the perfect supercell at its one k-point, and the crystal's own cell on a k-mesh. Having only one k-point shifts that level, usually downwards through the exact exchange, and counting the step from it cancels that error.", "As the Fermi level rises through the gap, the defect's charge goes from 0 to −1. (0/−1) lies 0.30 eV above the valence-band top and 0.41 eV below the conduction-band bottom. No positive state was found to be stable in the gap (though the crossing (+2/0) lies only 0.02 eV inside the valence band).", "Counting from the valence-band top, the study from r²SCAN's energies, in the same gap, has (0/−1) at 0.51 eV.", "At a charge of 0, it has 3 Ti at 2.11 to 2.56 Å and 3 Ni at 2.22 to 2.29 Å, where Sb had 4 Ni at 2.52 Å and 6 Ti at 2.89 to 2.97 Å (of which 3 Ti are now 3.28 to 3.44 Å away and 1 Ni is now 3.29 Å away), and lies 0.8 Å off the site. At a charge of −1, with one unpaired electron and 69% of the atoms' spin on four Ti, it has 3 Ti at 1.95 to 2.24 Å and 2 Ni at 2.00 to 2.53 Å, where Sb had 4 Ni at 2.52 Å and 6 Ti at 2.89 to 2.97 Å (of which 3 Ti are now 3.39 to 3.91 Å away and 2 Ni are now 2.74 to 3.64 Å away), and lies 1.1 Å off the site, and one Ti atom has moved 0.7 Å towards the defect's site.", "At a charge of −1, HSE06 leaves a force of 0.7 eV/Å, net of any in the perfect cell, on an atom, so that state might gain up to some tenths of an eV by relaxing."]}, "run_times": {"this_property": ["Our DFT code, r²SCAN single point (12 atoms, 75 k-points): 10 s on 4 vCPUs (AMD EPYC).", "Our DFT code, HSE06 single point with band energies (12 atoms, 75 k-points, bands at 2 k-points): 1.9 min on 16 vCPUs (AMD EPYC).", "Our DFT code, r²SCAN single point with band energies (12 atoms, 5×5×5 k-mesh, bands at 4 k-points): 13 s on 4 vCPUs (AMD EPYC).", "Our DFT code, r²SCAN DFPT Γ-point phonons, permittivity and Born charges with their ground state (12 atoms, 200 k-points, further k-points of its own for the field's response): 89 s on 16 vCPUs (AMD EPYC).", "pydefect, finite-size charge corrections, 38 runs: 2 to 3 s each on 4 vCPUs, summing to 85 s.", "Our DFT code, HSE06 single point of the perfect supercell for the step to the valence-band top (60 atoms, 1 k-point): 48 s on 16 vCPUs (Intel Xeon).", "Our DFT code, HSE06 single point with band edges for the step to the valence-band top (12 atoms, 125 k-points): 47 s on 16 vCPUs (Intel Xeon).", "Its runs, timed or not, include those on the perfect crystal, and the semilocal search for the defect's structures."]}}